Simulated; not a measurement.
{"formula": "AgAu2F8", "space_group": "P-1", "property": "magnetic ground state among collinear orders", "method": {"name": "r²SCAN+rVV10", "program": "dft", "known_error": "On insulators without a U in our tests, it told rightly whether a magnet has a net moment or is an antiferromagnet in 124 of 135, missed measured ordered moments by 0.4 μB on average, and gave an order to 9 of 22 that really have none. Its competing phases and elements may have used one too. Put on one zero, their energies agreed within 0.13 meV per atom in nine of ten, but about one magnetic run in fifty ended in another state."}, "notes": ["The moments are spins alone, and a site's is that within a sphere whose radius is about 0.4 of its atom's shortest bond.", "A label such as F1 counts that element's sites, in the structure's order.", "The values with spin–orbit coupling rest on a further run, with no atom moved and the spins started along c. All the others leave it out.", "Without a U, the gap in r²SCAN+rVV10 of a compound with moments on an open d shell can be several times too narrow."], "caution": "Some of these results are doubtful; see the notes after them.", "structure": {"cell": {"a": 5.117, "b": 5.577, "c": 6.064, "alpha": 65.61, "beta": 85.08, "gamma": 85.2}, "sites": [["Ag", "1a", 0, 0, 0], ["Au", "2i", 0.2513, 0.3012, 0.3692], ["F", "2i", 0.2605, 0.6488, 0.1025], ["F", "2i", 0.2367, 0.4384, 0.6122], ["F", "2i", 0.2361, -0.044, 0.6292], ["F", "2i", 0.2849, 0.1486, 0.1293]], "relaxed_in": "r²SCAN+rVV10", "starting_structure": "a calculated one from the Alexandria database"}, "values": {"magnetic_order": "antiferromagnetic", "kind_of_order_is_decided_in_this_method": false, "net_moment_μB_per_formula_unit": 0.0, "site_moments_μB": {"Ag": [0.53, -0.53], "F1": [0.07, -0.07], "F4": [0.09, -0.09]}, "with_spin_orbit": {"sizes_of_spin_moments_μB": {"Ag": 0.52}}, "without_it_on_the_same_k_points": {"sizes_of_spin_moments_μB": {"Ag": 0.53}}, "list_of_orders": [{"order": "the ground state's order (spins opposed in all of the Ag–Ag pairs at 5.12 Å, all at 5.58 Å and all at 6.06 Å)", "energy_meV_per_magnetic_atom": -0.9}, {"order": "spins opposed in all of the Ag–Ag pairs at 5.12 Å, none at 5.58 Å and none at 6.06 Å", "energy_meV_per_magnetic_atom": -0.7}, {"order": "spins opposed in all of the Ag–Ag pairs at 5.12 Å, none at 5.58 Å and all at 6.06 Å", "energy_meV_per_magnetic_atom": -0.7}, {"order": "spins opposed in none of the Ag–Ag pairs at 5.12 Å, all at 5.58 Å and all at 6.06 Å", "energy_meV_per_magnetic_atom": -0.4}, {"order": "parallel spins", "energy_meV_per_magnetic_atom": 0}]}, "ground_state": {"method": "r²SCAN+rVV10", "program": "dft", "energy_above_hull_meV_per_atom": 15}, "notes_on_the_results": {"notes": ["By their coarse meshes of k-points, the list's energies can be several meV off.", "The lowest orders that were compared lie within 1 meV per magnetic atom of each other, so in this method the crystal would order only below about 10 K, if at all, unless other pairs of spins couple more strongly.", "The crystal's relaxation moved far from the starting structure.", "The crystal lies 15 meV per atom above another structure of this formula, a measured one (COD 1509209) in space group P2_1/c.", "The magnetic order is undecided, since the lowest states are too close to rank with confidence. One of them has a net moment of 1.0 μB per formula unit, and the values are for another. Spins are opposed in all of the Ag–Ag pairs at 5.12 Å and in all at 5.58 Å. The spins form alternating (111) layers, 3.7 Å apart.", "This is the lowest state found from 13 collinear starts. The list's distances and energies, per Ag, are from rougher runs with fewer k-points, on the structure relaxed from parallel spins. With the full k-points, and relaxed only where that promised a gain, this state lies 0.9 meV per Ag below parallel spins. Relaxing this order promised next to no gain, so its structure is the one to which the parallel start relaxed. The gap depends on the order: in r²SCAN+rVV10 and on the same k-points, another state, with a net moment of 1.0 μB per formula unit, has a gap that is 0.07 eV narrower. The list leaves out further states, from −0.2 up."]}}